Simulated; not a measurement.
{"formula": "V5W4Cr", "space_group": "P4/mmm", "property": "magnetic ground state among collinear orders", "method": {"name": "r²SCAN", "program": "dft", "known_error": "On metals of V to Ni other than oxides and halides in our tests, it told rightly whether a magnet has a net moment or is an antiferromagnet in 82 of 96, made strong magnets' net moments 14% too large on average, and gave moments to 13 of 22 that have no magnetic order. Its competing phases and elements may have used any of our builds. Put on one zero, their energies agreed within 0.13 meV per atom in nine of ten, but about one magnetic run in fifty ended in another state."}, "notes": ["The moments are spins alone, and a site's is that within a sphere whose radius is about 0.4 of its atom's shortest bond.", "A label such as V1 counts that element's sites, in the structure's order.", "The values with spin–orbit coupling rest on a further run, with no atom moved and the spins started along c. All the others leave it out.", "Moments that are too large can reverse the polarisation's sign, as they do in iron.", "r²SCAN puts the magnetic metals Cr, Fe and Co too low in energy beside many of their compounds, so one that has been made can seem unstable, most of all where that element is among its competing phases.", "In our tests r²SCAN made most magnetic metals' net moments too large, a few by over half. A weak moment can be several times too large, and even a large one may not be real."], "caution": "Some of these results are doubtful; see the notes after them.", "values": {"magnetic_order": "ferrimagnetic", "kind_of_order_is_decided_in_this_method": false, "net_moment_μB_per_formula_unit": 0.39, "magnetisation_T": 0.033, "site_moments_μB": {"V1": 0.05, "V2": 0.08, "V3": -0.71, "W1": -0.03, "W2": 0.07, "Cr": 1.58}, "spin_polarisation_at_fermi_level_percent": -16, "with_spin_orbit": {"sizes_of_spin_moments_μB": {"V": {"from": 0.06, "to": 0.7}, "Cr": 1.55}, "net_spin_moment_μB_per_formula_unit": 0.37}, "without_it_on_the_same_k_points": {"sizes_of_spin_moments_μB": {"V": {"from": 0.06, "to": 0.71}, "Cr": 1.57}, "net_spin_moment_μB_per_formula_unit": 0.37}, "list_of_orders": [{"order": "the ground state's order (spins opposed in all of the Cr–V3 pairs at 2.59 Å, none of the Cr–Cr pairs at 3.04 Å and none of the V3–V3 pairs at 12.35 Å)", "energy_meV_per_magnetic_atom": 0}, {"order": "spins opposed in all of the Cr–V3 pairs at 2.59 Å, none of the Cr–Cr pairs at 3.04 Å and all of the V3–V3 pairs at 12.35 Å", "energy_meV_per_magnetic_atom": 3.3}, {"order": "spins opposed in half of the Cr–Cr pairs at 3.04 Å (no moment on V and 0.8 μB on Cr)", "energy_meV_per_magnetic_atom": 28}]}, "structure": {"cell": {"a": 3.043, "c": 15.232}, "sites": [["V", "1a", 0, 0, 0], ["V", "2g", 0, 0, 0.2028], ["V", "2g", 0, 0, 0.4054], ["W", "2h", 0.5, 0.5, 0.1014], ["W", "2h", 0.5, 0.5, 0.3039], ["Cr", "1d", 0.5, 0.5, 0.5]], "relaxed_in": "r²SCAN", "starting_structure": "a calculated one from the Alexandria database"}, "ground_state": {"method": "r²SCAN", "program": "dft", "energy_above_hull_meV_per_atom": 25}, "notes_on_the_results": {"notes": ["By their coarse meshes of k-points, the list's energies can be several meV off.", "The polarisation is averaged over about 0.1 eV, and is negative since it favours the minority spin.", "The magnetic order is undecided, since the lowest states are too close to rank with confidence. One of them has opposed spins and no net moment, and the values are for another. Spins are opposed in all of the Cr–V3 pairs at 2.59 Å and in none of the V3–V3 pairs at 2.88 Å.", "This is the lowest state found from 20 collinear starts. The list's distances and energies, per magnetic atom, are from rougher runs with fewer k-points, on the structure relaxed from parallel spins. Some spins of a parallel start turned over by themselves, so there is no relaxed parallel state to compare with. The list leaves out the state without moments, which lies at +31. The atoms that count as magnetic here are 2/5 of the V and all of the Cr."]}}